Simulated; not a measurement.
{"formula": "Zr3Zn3N", "space_group": "Fd-3m", "property": "barrier to an atom's migration", "of": {"atom": "Zn", "mechanism": "interstitial", "path": "the easiest that leads in all three directions"}, "method": {"name": "r²SCAN in a supercell, on paths from nudged elastic bands in the learned potential PET-OMat", "program": "The DFT code, with UPET 0.3.1 and ASE 3.30 for the paths", "known_error": "For self-interstitials in our tests, plain r²SCAN was within 0.06 eV of the measured barrier in four pure metals, and 0.8 eV above it in platinum."}, "notes": ["The barrier is the least energy, above the lowest form of one isolated interstitial, at which the hops that were found join into one network in three directions. The energy to make the interstitial, its binding to other defects, and zero-point motion are left out.", "The potential's own figures, the hops' lengths and the size corrections come from structures that the learned potential PET-OMat relaxed and DFT didn't. The potential was trained on PBE.", "Each energy has its own size correction, for the strain between the defect and its periodic copies, which the potential finds in a cell of 224 atoms.", "The limiting hop is that of DFT's path, and needn't be the one that sets the potential's own barrier.", "Within one search, any second potential only recalculates the energies, with no atom moved, and its figures aren't given here.", "An element's sites are numbered in the order in which the structure lists them.", "The search follows a limited number of forms and hops, and can miss a lower path.", "Fixed settings of the search for hops, unless a run says otherwise: BFGS relaxes the defect's forms to 0.015 eV/Å or for 150 steps, whichever comes first. Each hop is first relaxed halfway along, in up to 5 of the roomiest ways past the atoms in between. Only hops that may bear on a barrier, and a few more, get a band, by one of those ways. Another way gets one only if its middle lies below that band's top, so a lower way can be missed. A band starts with 5 to 9 images between its ends, and has springs of 1 eV/Å² and the improved tangent. FIRE moves it to 0.3 eV/Å or for 25 steps, and then, with its top image climbing and looser limits for the others, to 0.04 eV/Å or for 80 steps. A band that passes a resting place is split there. A top image that hasn't settled is then moved on its own, by BFGS. A hop is given up if its ends relax to other places, if over 0.12 eV/Å is left on its top image, or if an atom jumps over 2.2 Å between images. In a larger cell BFGS relaxes each form and saddle to 0.01 eV/Å or for 110 steps, with a saddle kept from moving along its band. Any band still running 120 minutes into the search is stopped, and so is any relaxation at 180 minutes.", "Fixed settings of DFT's correction of a hop: it takes up to 10 quasi-Newton steps, which start from the potential's force constants and move no atom over 0.2 Å. They end once the next is predicted to change the energy by under 0.02 eV, or 0.06 after the last that is allowed, and that change is added. A saddle whose first forces reach 0.15 eV/Å (rms) is also tested by a step off it, if any step is left."], "caution": "Some of these results are doubtful; see the notes after them.", "structure": {"origin_choice": 2, "cell": {"a": 12.081}, "sites": [["Zr", "48f", 0.4377, 0.125, 0.125], ["Zn", "16c", 0, 0, 0], ["Zn", "32e", 0.2051, 0.2051, 0.2051], ["N", "16d", 0.5, 0.5, 0.5]], "relaxed_in": "r²SCAN", "starting_structure": "a calculated one from the Materials Project"}, "values": {"barrier_in_all_three_directions_eV": 0.1, "hops_calculated_in_DFT": [{"between": "form A and form C", "atoms_move_by_Å": [1.15, 1.08], "saddle_above_the_lowest_form_eV": 0.04}, {"between": "form B and form C", "length_Å": 1.01, "saddle_above_the_lowest_form_eV": 0.04}, {"between": "form A and form A", "length_Å": 1.09, "direction": "along ⟨110⟩", "saddle_above_the_lowest_form_eV": 0.1}], "energy_above_the_lowest_form_eV": {"form B": 0.0, "form A": 0.01, "form C": 0.04}, "neighbours_of_the_moving_atom": {"at_the_limiting_saddle": "4 Zn at 2.24 to 2.40 Å and 1 Zr at 2.41 Å", "nearest_other_atom_there": "Zr at 3.17 Å", "nearest_Zn_there_had_they_not_moved": "1.72 to 2.21 Å"}, "size_correction_in_the_barrier_eV": 0.0, "by_the_learned_potential_alone": {"barrier_in_all_three_directions_eV": 0.15, "energies_along_the_limiting_hop_without_size_correction_eV": [0.01, 0.02, 0.03, 0.03, 0.03, 0.01, 0.0], "limiting_hop_bows_by_Å": 0.0}}, "ground_state": {"method": "r²SCAN", "program": "dft", "energy_above_hull_meV_per_atom": 0, "magnetic_order": "none"}, "notes_on_the_results": {"notes": ["The supercell has 112 atoms and repeats every 12.1 Å, with the crystal's lattice held. The interstitial is neutral, since the crystal is a metal. PET-MAD was tried first, but didn't reach the saddle of a hop that might decide the barrier.", "As the potential relaxes it, without DFT, the interstitial can rest in several forms. Form A is at (0.09, 0.16, 0.30), with 3 Zn at 2.28 Å and 1 Zr at 2.43 Å. Form B, which is 0.03 eV higher, is a pair of Zn atoms 2.23 Å apart, in place of one on a site of Zn1. Form C, which is 0.13 eV higher, is a pair of Zn atoms 2.17 Å apart, in place of one on a site of Zn1.", "The potential's figures are counted from its own lowest form, which it puts 0.04 eV below the one that is lowest in r²SCAN.", "On the potential's interstitial and saddle, r²SCAN found forces of 0.10 eV/Å (rms). Relaxing them in r²SCAN moved atoms by up to 0.08 Å. That took 1 step for the interstitial and 1 step for the saddle.", "Of 9 candidate hops, the potential has a finished band for 3. Those with no finished band include one from form B to form A, in which 2 atoms move, by 1.34 and 0.84 Å, whose roughly relaxed middle lies at 0.05 eV.", "The easiest path takes 0.10 eV, by a calculation that rests partly on structures which only the potential PET-MAD relaxed."]}, "run_times": {"this_property": ["The learned potential PET-MAD, relaxations and nudged elastic bands for an interstitial's hops, then single points of the smaller cell in PET-OMat (113 atoms, at least 5 paths, minima and saddles relaxed again with 225 atoms): 3.2 min on 16 vCPUs (Intel Xeon).", "The learned potential PET-OMat, relaxations and nudged elastic bands for an interstitial's hops, then single points of the smaller cell in PET-MAD (113 atoms, at least 3 paths, minima and saddles relaxed again with 225 atoms): 2.5 min on 16 vCPUs (AMD EPYC).", "The learned potential PET-OMat, finite-difference Hessian to precondition DFT's steps, 6 runs (113 atoms): 75 s to 1.7 min each on 4 vCPUs, summing to 8.9 min.", "r²SCAN single point, 12 runs (113 atoms, 32 k-points): 2.4 to 5.5 min each on 16 vCPUs (AMD EPYC), summing to 42 min.", "Together these used 13 vCPU-hours."]}}